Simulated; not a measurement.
{"formula": "MnScInTe3", "space_group": "P2_1/m", "property": "effective masses", "method": {"name": "r²SCAN+rVV10 without spin–orbit coupling or phonons, as the bare bands' conductivity masses, averaged over each edge's carriers at 300 K", "program": "The DFT code and BoltzTraP2 26.3.1", "known_error": "We have no test on magnets, whose masses depend strongly on the functional."}, "notes": ["A carrier's mass is the harmonic mean over directions.", "The distance to the next band is the least at one k-point, among the states within 0.1 eV of the edge.", "Spin–orbit coupling on its heavy atoms can change the masses markedly.", "The moments are held in their order, which a real crystal may have lost at 300 K. Another order, even of nearly the same energy, can halve or double a heavy mass.", "Coordinates of k are in the reciprocal axes of the conventional cell.", "The remaining notes are on the crystal's structure and ground state.", "Without a U, the gap in r²SCAN+rVV10 of a compound with moments on an open d shell can be several times too narrow.", "r²SCAN+rVV10 can choose the wrong magnetic order, or give one to a crystal that really has none."], "caution": "Some of these results are doubtful; see the notes after them.", "structure": {"cell": {"a": 9.071, "b": 4.251, "c": 9.966, "beta": 106.87}, "sites": [["Mn", "2e", 0.0757, 0.25, 0.1008], ["Sc", "2e", 0.6683, 0.25, 0.639], ["In", "2e", 0.2028, 0.25, 0.7211], ["Te", "2e", 0.111, 0.25, 0.3772], ["Te", "2e", 0.5462, 0.25, 0.3377], ["Te", "2e", 0.77, 0.25, 0.9623]], "relaxed_in": "r²SCAN+rVV10", "starting_structure": "a calculated one from the Open Quantum Materials Database"}, "values": {"electron_mass_mₑ": 1.2, "electron_masses_by_direction_mₑ": {"at 8° from the normal to the ab plane": 0.88, "at 8° from a": 1.4, "along b": 1.4}, "electron_density_of_states_mass_mₑ": 1.4, "effective_density_of_conduction_states_at_300_K_per_cm3": 4.1e+19, "conduction_bottom_at": "zone-boundary point k = (0, 0.5, 0)", "distance_to_the_next_conduction_band_of_its_spin_eV": 0.0, "hole_mass_mₑ": 0.36, "hole_masses_by_direction_mₑ": {"at 4° from a": 0.22, "along b": 0.29, "at 4° from the normal to the ab plane": 5.2}, "hole_density_of_states_mass_mₑ": 0.67, "effective_density_of_valence_states_at_300_K_per_cm3": 1.4e+19, "valence_top_at": "zone-boundary point k = (0.5, 0, −0.5)", "distance_to_the_next_valence_band_of_its_spin_eV": 0.42}, "ground_state": {"method": "r²SCAN+rVV10", "program": "dft", "energy_above_hull_meV_per_atom": 38, "magnetic_order": "antiferromagnetic"}, "notes_on_the_results": {"notes": ["The gap of these bands, 0.43 eV, is well under HSE06's, 0.85, so a light band's mass is probably too light.", "The real crystal may be a metal, without these band edges.", "The remaining notes are on the crystal's structure and ground state.", "The crystal's relaxation moved far from the starting structure."]}, "run_times": {"this_property": ["r²SCAN+rVV10 single point with band energies, 6 runs (12 atoms, 120 k-points, spin-polarised): from 48 s (bands at 48 k-points) to 2.9 min (bands at 261 k-points) on 16 vCPUs, summing to 9.4 min.", "BoltzTraP2, band interpolation and Boltzmann transport (12 atoms, 8 bands, 759 irreducible k-points): 31 s on 4 vCPUs (Intel Xeon).", "Together these used 2.5 vCPU-hours."]}}